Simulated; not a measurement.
{"formula": "NdIr3", "space_group": "R-3m", "property": "relaxed structure and formation energy", "method": {"name": "r²SCAN", "program": "our DFT code", "known_error": "On compounds of trivalent lanthanides with 4f in the core in our tests, it missed measured volumes by 1.5% and five formation enthalpies by 0.1 eV per atom on average. Its competing phases and elements may have used one too. Put on one zero, their energies agreed within 0.13 meV per atom in nine of ten, but about one magnetic run in fifty ended in another state."}, "notes": ["A learned potential took the relaxation's first steps, and DFT finished it. No distortion of lower symmetry was looked for, except any that an order of spins or orbitals brings, so the crystal may be unstable against one.", "The values with spin–orbit coupling rest on a further run, with no atom moved. All the others leave it out. In our tests on six compounds, our DFT code and VASP differed by 0.01 eV per atom on average in the coupling's effect on the formation energy. The coupling's change in the states at the Fermi level is from a coarse mesh of k-points, which in our tests left it up to 0.06 per eV per atom off.", "The hull is built from a list of measured and predicted phases of these elements, in the same method. Most of those were relaxed by a learned potential and then loosely by DFT, which in a few left the potential's cell as it was.", "The states at the Fermi level are averaged over about 0.1 eV.", "A label such as Nd1 counts that element's sites, in the structure's order.", "The formation energy is relative to double hcp Nd and fcc Ir.", "Nd is calculated as trivalent, with its 4f electrons held in the core, so their moment and levels are left out. Its PAW file is pslibrary's, regenerated with an added f projector that was set by agreement with VASP.", "Holding 4f in the core leaves false steps in formation energy from one lanthanide to the next. The energy above the hull mostly cancels these steps. A frozen 4f shell overstates the lanthanides' contraction. In our r²SCAN tests against measured cells, insulators' volumes were typically 2% too large with Pr or Nd and 1 to 2% too small with Dy to Tm, against 0.5% too large with Y, La or Lu.", "Its values with spin–orbit coupling are our DFT code's without it, plus the changes that VASP finds in r²SCAN, since our DFT code can't add it with our PAW files that hold 4f electrons in the core."], "caution": "Some of these results are doubtful; see the notes after them.", "values": {"formation_energy_eV_per_atom": -0.582, "energy_above_hull_meV_per_atom": 0, "band_gap_eV": 0.0, "states_at_fermi_level_per_eV_per_atom": 0.84, "unenhanced_sommerfeld_coefficient_mJ_per_K2_per_mol_of_atoms": 1.97, "density_g_per_cm3": 16.47, "volume_Å3_per_atom": 18.17, "magnetic_order_without_4f_moments": "none", "formation_energy_with_spin_orbit_eV_per_atom": -0.603, "band_gap_with_spin_orbit_eV": 0.0, "states_at_fermi_level_with_spin_orbit_per_eV_per_atom": 0.76, "dimensions_of_bonding": 3, "is_polar": false, "nearest_neighbours_Å": {"Ir–Ir": 2.61, "Nd–Ir": 3.09}, "neighbours": {"Nd1": "18 Ir (6 at 3.09 and 12 at 3.42 Å) and 2 Nd at 3.68 Å", "Nd2": "12 Ir (6 at 3.09, 3 at 3.17 and 3 at 3.37 Å) and 4 Nd (3 at 3.40 and 1 at 3.68 Å)", "Ir1": "6 Ir at 2.74 Å and 6 Nd at 3.17 Å [icosahedron]", "Ir2": "9 Ir (3 at 2.61, 3 at 2.65 and 3 at 3.09 Å) and 3 Nd at 3.09 Å", "Ir3": "7 Ir at 2.61 to 2.74 Å and 5 Nd (2 at 3.09, 1 at 3.37 and 2 at 3.42 Å) [icosahedron]"}, "lowest_mixture_of_other_formulas": [{"formula": "NdIr2", "space_group": "Fd-3m", "share_of_atoms": 0.75, "formation_energy_eV_per_atom": -0.775, "structure_is_from": "the Materials Project"}, {"formula": "Ir", "share_of_atoms": 0.25}], "energy_above_that_mixture_meV_per_atom": 0}, "structure": {"cell": {"a": 5.349, "c": 26.4}, "sites": [["Nd", "3a", 0, 0, 0], ["Nd", "6c", 0, 0, 0.1395], ["Ir", "3b", 0, 0, 0.5], ["Ir", "6c", 0, 0, 0.3318], ["Ir", "18h", 0.1646, 0.8354, 0.4139]], "relaxed_in": "r²SCAN", "before_relaxation": {"source": "a calculated one from the Materials Project", "space_group": "R-3m", "cell": {"a": 5.356, "c": 26.439}, "sites": [["Nd", "3a", 0, 0, 0], ["Nd", "6c", 0, 0, 0.1395], ["Ir", "3b", 0, 0, 0.5], ["Ir", "6c", 0, 0, 0.3318], ["Ir", "18h", 0.1646, 0.8354, 0.414]]}}, "measured": ["The measured magnetic order is ferromagnetic, by magnetic measurements, at low temperature (Górnicka et al., Physical Review B, 2019). The calculation holds the 4f electrons of Nd in the core, and so leaves out their moments.", "The measured Curie temperature is 10.6 K, from an Arrott plot (Górnicka et al., Physical Review B, 2019). The calculation holds the 4f electrons of Nd in the core, and so leaves out their moments.", "The measured effective moment of the f ion is 3.63 μB, from a Curie–Weiss fit to susceptibility (Górnicka et al., Physical Review B, 2019).", "A real order can be non-collinear, or repeat over a longer distance than any of the few arrangements that are calculated."], "notes_on_the_results": {"notes": ["Learned potentials relaxed some other structures of this formula and put them higher, and DFT didn't calculate them, so one may still be lower. The nearest are in space groups P6_3/mmc and Pm-3m, and are estimated to lie about 10 and 390 meV per atom higher.", "The relaxed crystal is itself among the listed phases, one from the Materials Project, and the Materials Project or the COD lists a sample in its space group.", "No lower state came from starting with parallel or opposed spins."]}, "run_times": {"relaxation_and_ground_state": ["The learned potential PET-OMat, first guess at the structure, which DFT may not use (12 atoms): 10 s on 4 vCPUs (AMD EPYC).", "Our DFT code, r²SCAN single point, 10 runs (12 atoms): from 9 s (196 k-points, light settings) to 34 s (196 k-points, spin-polarised, light settings) on 4 vCPUs (AMD EPYC), summing to 3.7 min.", "Our DFT code, r²SCAN single point, 2 runs (12 atoms, 196 k-points, spin-polarised, light settings): 18 to 24 s each on 16 vCPUs (AMD EPYC).", "Our DFT code, r²SCAN relaxation (12 atoms, 196 k-points, 5 steps): 12 s on 16 vCPUs (AMD EPYC).", "Our DFT code, r²SCAN single point with band energies (12 atoms, 242 k-points, bands at 98 k-points): 12 s on 16 vCPUs (AMD EPYC)."]}}